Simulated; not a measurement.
{"formula": "PtS2", "space_group": "P-3m1", "property": "the formation energy and the cohesive energy", "method": {"name": "the RPA on formation and cohesion, starting from the crystal as relaxed in r²SCAN+rVV10", "program": "VASP 6.6.1", "as_run": ["VASP calculated the energy by the RPA, with exact exchange, on r²SCAN's orbitals, for the structure that r²SCAN+rVV10 relaxed, and moved no atom."], "by_quantity": ["formation energy, cohesive energy: RPA"], "in_general": "Exact exchange plus correlation in the random-phase approximation (RPA), on r²SCAN's orbitals, for the relaxed crystal, its elements and most free atoms, without vibrations. It takes metals and magnets. In our tests it missed 41 measured formation enthalpies by 0.05 eV per atom on average, and r²SCAN by 0.07. Twelve light insulators' cohesive energies were 0.1 to 0.4 eV per atom below the measurements in Goldzak et al. (2022). VASP gives the exchange and correlation energies. In a second check, our DFT code repeats them for the crystal and most elements, but no free atom. Our own scripts combine and extrapolate runs with several cutoffs, k-meshes, boxes and frozen cores.", "caveats": ["The error is judged from the changes with the k-mesh and from tests against a second program. The cohesive energy's error also has an allowance for the free atoms, which is largest, and partly a guess, for an open d shell. Both errors leave out the RPA's own error.", "The RPA's orbitals, r²SCAN's and not PBEsol's, were chosen here partly because they matched measured energies and volumes slightly better, in tests that may have included this crystal."]}, "notes": ["VASP calculated the energy by the RPA, with exact exchange, on r²SCAN's orbitals, for the structure that r²SCAN+rVV10 relaxed, and moved no atom.", "The error is judged from the changes with the k-mesh and from tests against a second program. The cohesive energy's error also has an allowance for the free atoms, which is largest, and partly a guess, for an open d shell. Both errors leave out the RPA's own error. Between two forms of one formula the elements cancel, which usually leaves an error of 0.01 to 0.025 eV per atom. The calculations went as far as 64 k-points for PtS₂."], "values": {"formation_energy_by_the_RPA_in_eV_per_atom": -0.36, "cohesive_energy_by_the_RPA_in_eV_per_atom": 4.05}, "structure": {"cell": {"a": 3.552, "c": 5.127}, "sites": [["Pt", "1a", 0, 0, 0], ["S", "2d", "1/3", "2/3", 0.2391]], "relaxed_in": "r²SCAN+rVV10", "starting_structure": "a measured one from the Crystallography Open Database"}, "notes_on_the_results": {"notes": ["Formation energy by the RPA: −0.36 ± 0.03 eV per atom, from fcc Pt (space group Fm-3m) and orthorhombic S₈ (space group Fddd), whose energies were found beforehand. That form of S is over our size limit for this set-up of the RPA, so its energy is taken as that of rhombohedral S₆ (space group R-3), less the 40 meV per atom by which r²SCAN+rVV10 puts that above it. Solid Pt and S are as r²SCAN+rVV10 relaxed them.", "r²SCAN+rVV10 itself gives a formation energy of −0.444 eV per atom.", "Cohesive energy by the RPA: 4.05 ± 0.10 eV per atom, from free atoms, without zero-point motion. For comparison, it gives 5.6 ± 0.3 for fcc Pt and 2.73 for orthorhombic S₈, in eV per atom.", "r²SCAN+rVV10 itself gives a cohesive energy of 4.54 eV per atom. All of these leave out spin–orbit coupling, which lowers a free atom of Pt, whose shell is open. That alone would make a measured cohesive energy lower, by up to about 0.19 eV per atom."], "on_the_method": {"uncertainty_of_the_calculation": {"formation energy": "0.03 eV per atom", "cohesive energy": "0.1 eV per atom"}}}, "run_times": {"this_calculation": ["Choice of k-meshes: 1 s on 4 vCPUs (AMD EPYC).", "VASP, r²SCAN ground state, 4 runs (3 atoms): from 10 s (4×4×4 k-mesh) to 17 s (864 k-points) on 16 vCPUs (AMD EPYC), summing to 53 s.", "VASP, RPA@r²SCAN total energy with its ground state (3 atoms, 36 k-points, 400 eV cutoff, all bands, 267 eV response cutoff): 5.5 min on 16 vCPUs (AMD EPYC).", "VASP, RPA@r²SCAN total energy at reduced cutoffs with its ground state, 2 runs (3 atoms, 320 eV cutoff, bands to 220 eV, 150 eV response cutoff): 59 s (36 k-points) and 85 s (4×4×4 k-mesh) on 16 vCPUs.", "Together these used 2.3 vCPU-hours."]}}